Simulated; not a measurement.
{"property": "capture of carriers at a defect's level", "host": "β-Si₃N₄", "formula": "Si3N4", "space_group": "P6_3/m", "defect": "P on a site of Si next to a vacancy of N", "symbol": "P_Si–v_N", "level": "(+2/+1)", "lies_on": "site 2 of N's 2 kinds (3 Si at a mean 1.74 Å in the crystal)", "series": ["Capture at the levels of P_Si–v_N in β-Si₃N₄", "Capture at the (+2/+1) level of P_Si in β-Si₃N₄, alone and with a neighbouring defect", "Capture at the (+2/+1) level of v_N in β-Si₃N₄, alone and with a neighbouring defect"], "method": "Every value is calculated by DFT, and not measured, in our plane-wave PAW DFT code. Each is under its method's name: the screened hybrid HSE06; DD-r²SCAN, which is r²SCAN with a share of 1/ε∞ = 0.248 of unscreened exact exchange; the middle-range hybrid HISS; or plain r²SCAN, whose gap is too narrow. The cell has 168 sites, on r²SCAN's lattice, with one mean-value k-point and smooth cutoffs centred on 480 eV (HSE06 and HISS) and 510 eV (DD-r²SCAN and r²SCAN). Each charge's start came from a search of many sites, shapes and spins in r²SCAN and HSE06, on an earlier build. HSE06 relaxed those starts. To find two states that a downhill path joins, one charge's structure is then given the other charge and relaxed. Each method relaxed both states at those spins, and followed each along the line through the minima, with closed shells kept unpolarised. Lower electronic states were searched for at both minima's structures, and not at the other points. The points take a looser SCF tolerance than the default, which moved a test's energy by under 0.2 meV. Where the carrier leaves its orbital on the defect, the difference of the two curves is extended as a straight line. Levels have Kumagai and Oba's correction (Phys. Rev. B 89, 195205), and count from that method's own band edges. The ions beyond the cell are added, as a second vibration that a point charge displaces, to the relaxation energies, Huang–Rhys factors, light, barriers and cross-sections. Cross-sections follow Alkauskas, Yan and Van de Walle (Phys. Rev. B 90, 075202), on each method's anharmonic curves. All take HSE06's electron–phonon coupling with the bands within 26 meV of the edge, uncorrected for the cell's charge, and a point charge's Sommerfeld factor at HSE06's harmonic mean mass. That analysis is by our own code. There is no spin–orbit coupling, dispersion term, vibrational entropy or narrowing of the gap by vibrations.", "lab_check": {"result": "This kind missed most of the marks that were set before it was compared with measurements. Only its levels passed. The figures are HSE06's, mostly for Si, Ge and GaN, and no gate oxide or silicon nitride was checked.", "levels": "Passed in HSE06 and DD-r²SCAN, and missed in the other two. 55 of 57 were found, and missed by 0.13 eV on average (10% of the gap), and by up to 0.67. DD-r²SCAN's missed by 0.13, HISS's by 0.18 and r²SCAN's by 0.28. Differences within a host missed by 0.14 eV, which is 90% of their mean size, though those over 0.2 eV had the right sign in 93% of pairs. The only three in oxides (Ga₂O₃ and ZnO) were all about 0.4 eV too shallow (34 to 71% of their depth). HSE06's gaps of GaN and AlN are 8% too narrow, and the other hybrids' 5 to 16% too wide. Oxides' gaps may be further off.", "relaxation_energies": "Missed. 20 were too large by 0.17 eV on average (53% of the measured mean), as an offset and not a factor, and the other hybrids' were larger still. In GaN about 0.07 eV of that comes from how the measured ones are defined. Changes within a host were good to 28%, and those over 0.1 eV had the right sign in 96% of pairs. Ten phonon energies were 37% too low, largely as they leave out the ions beyond the cell.", "light": "Missed. All 16 energies were too low, by 0.45 eV on average (17%; DD-r²SCAN's missed by 12% and HISS's by 11%) and by up to 1.3 in ZnO, though changes over 0.2 eV within a host all had the right sign. Ten widths in GaN were within 11% on average, but their order was unreliable.", "cross_sections": "Missed badly. 30 of 44 got a value. The 16 that release under three times their relaxation energy were off by a median factor of 10, and by up to 10⁵. The other 14 were off by a median factor of about 6,000, and by up to 10¹⁰ or more, nearly all too low, as were all 7 at attractive centres.", "barriers": "Missed. The cross-sections' own had a value for only 11, which missed by 0.02 eV on average, or as much as their size. Of the 16 classical barriers on the curves, 8 were under 0.1 eV, and the rest were 0.12 to 2.3 eV. So a high barrier or a small cross-section here doesn't show that the real capture is slow."}, "known_error": "A random sample, of 69 levels of 25 defects, was repeated in HSE06 in a cell about twice as large, at one k-point. In gaps over 2 eV the levels moved by 0.3% of the gap on average, the relaxation energies by 1.5% of their mean and the barriers by 5% of theirs. In narrower gaps those were 1.3%, 7% and 27%, the last mostly in a few cases. Cross-sections typically moved under twofold, but at worst by over 10⁵ (in Ge). By the later, fuller set of those repeats, about one in nine distances between the minima, and one in seven Huang–Rhys factors, moved by 10% or more. Searching 26 crossings in all coordinates changed their barriers by about 20% of their mean, and lowered 5 by over 0.1 eV. In a small cell, VASP's HSE06 repeated 172 sums of the two relaxation energies to 0.3% of their mean in the wider gaps, and to 0.5% in the narrower. In one more it ended in another electronic state, and was 55% higher. A barrier that rests on an extended curve is rough. Searching 61 defects again, with three times the random moves, found a lower state at 7 of their 183 stable charges (4%).", "definitions": "Q is the mass-weighted distance along the straight line from the higher charge's minimum (x = 0) to the lower's (x = 1). A charge's relaxation energy is its energy at the other's structure above its own minimum. Its phonon energy is from the cell's curvature along Q about that minimum, and its Huang–Rhys factor counts the phonons in its relaxation. A barrier on the curves is the least classical energy at which the two states meet, with the carrier at its band's edge. Tunnelling or a crossing off the line can make a real activation energy far lower, and a repulsive centre's field adds to it. Marcus's is (released − λ)²/4λ, for the mean relaxation energy λ, where the two are within twofold. A capture is inverted if it releases more than the final charge's relaxation energy. Light's energies are vertical ones, between the level and that band's edge. They're given where they lie in the gap and both charges keep the carrier on the defect, and don't show that it glows. A width is at half height, for a Gaussian. It takes one vibration along the line for all those in the cell, and so is narrower than they would give wherever soft and stiff ones both take part. A cross-section is for direct capture by many phonons alone, into one final structure, and is the coefficient over √(3kT/m), with the density-of-states mass. It leaves out capture through excited or hydrogen-like states, other vibrations, Auger capture and light, so a real one can be far larger. The carrier is taken to be in its band, though many oxides trap holes by themselves. A host's atom between the sites, with an empty site beside it, has sometimes just swung aside by about 1 Å, with its bonds whole. A small v is a vacancy.", "notes_with_values_in_HSE06_unless_they_name_another_method": ["Some of these results are doubtful; see the notes after them."], "band_gap_eV": {"HSE06": 5.77, "DD-r²SCAN": 6.95, "HISS": 6.62, "r²SCAN": 4.99}, "level_above_valence_band_eV": {"HSE06": 2.0, "DD-r²SCAN": 2.5, "HISS": 2.56, "r²SCAN": 1.25}, "distance_between_the_minima_u½Å": {"HSE06": 5.89, "DD-r²SCAN": 5.76, "HISS": 5.76, "r²SCAN": 5.85}, "longest_move_of_an_atom_Å": {"HSE06": 0.95, "DD-r²SCAN": 0.93, "HISS": 0.93, "r²SCAN": 0.95}, "part_of_each_relaxation_energy_from_ions_beyond_the_cell_eV": 0.21, "states": [{"charge": 2, "net_spin_μB": 0, "structure_in_HSE06": "One P lies on a 4-fold site of Si, with 3 N at 1.68 to 1.71 Å. A 3-fold site of N is empty, 1.66 Å from the P. Of the host's other atoms, these have drawn together: Si–Si from 3.00 to 2.51 Å and Si–N from 3.11 to 1.93 Å.", "relaxation_energy_eV": {"HSE06": 1.93, "DD-r²SCAN": 1.96, "HISS": 2.1, "r²SCAN": 1.65}, "phonon_energy_meV": {"HSE06": 48, "DD-r²SCAN": 47, "HISS": 48, "r²SCAN": 46}, "Huang_Rhys_factor": {"HSE06": 38.0, "DD-r²SCAN": 39.0, "HISS": 41.0, "r²SCAN": 33.0}}, {"charge": 1, "net_spin_μB": 1, "structure_in_HSE06": "One P lies on a 4-fold site of Si, with 3 N at 1.67 to 1.68 Å. A 3-fold site of N is empty, 1.79 Å from the P.", "relaxation_energy_eV": {"HSE06": 1.0, "DD-r²SCAN": 1.02, "HISS": 1.0, "r²SCAN": 1.07}, "phonon_energy_meV": {"HSE06": 32, "DD-r²SCAN": 32, "HISS": 32, "r²SCAN": 33}, "Huang_Rhys_factor": {"HSE06": 26.0, "DD-r²SCAN": 27.0, "HISS": 27.0, "r²SCAN": 28.0}}], "electron_capture": {"reaction": "P_Si–v_N(+2) + e⁻ → P_Si–v_N(+1)", "centre": "attractive", "energy_released_eV": {"HSE06": 3.76, "DD-r²SCAN": 4.45, "HISS": 4.06, "r²SCAN": 3.73}, "barrier_on_the_curves_eV": {"HSE06": "over 2.5", "DD-r²SCAN": "over 2.5", "HISS": "over 2.5", "r²SCAN": "over 2.5"}, "Marcus's_barrier_eV": {"HSE06": 0.9, "DD-r²SCAN": 1.47, "r²SCAN": 1.04}, "emitted_light_eV": {"HSE06": 2.77, "DD-r²SCAN": 3.43, "HISS": 3.07, "r²SCAN": 2.66}, "its_width_at_0_K_eV": {"HSE06": 0.4, "DD-r²SCAN": 0.41, "HISS": 0.41, "r²SCAN": 0.4}, "absorbed_light_that_frees_the_carrier_eV": {"HSE06": 5.69, "DD-r²SCAN": 6.41, "HISS": 6.16}, "doubts_on_the_cross_section": "In HSE06 the capture releases over three times its relaxation energy, where one vibration gives far too little, and other routes usually take over. An attractive centre often captures much faster through its hydrogen-like states.", "direct_multiphonon_cross_section_at_300_K_cm²": {"HSE06": "under 1e-24", "DD-r²SCAN": "under 1e-24", "HISS": "under 1e-24", "r²SCAN": "under 1e-24"}, "in_HSE06": {"coupling_eV_per_u½Å": 0.02, "coupling_taken_at": "P_Si–v_N(+1)", "Sommerfeld_factor_at_300_K": 29.0}}, "hole_capture": {"reaction": "P_Si–v_N(+1) + h⁺ → P_Si–v_N(+2)", "centre": "repulsive", "energy_released_eV": {"HSE06": 2.0, "DD-r²SCAN": 2.5, "HISS": 2.56, "r²SCAN": 1.25}, "barrier_on_the_curves_eV": {"HSE06": 0.0, "HISS": 0.07, "r²SCAN": 0.07}, "Marcus's_barrier_eV": {"HSE06": 0.05, "DD-r²SCAN": 0.17, "r²SCAN": 0.0}, "emitted_light_eV": {"HSE06": 0.08, "DD-r²SCAN": 0.54, "HISS": 0.46}, "absorbed_light_that_frees_the_carrier_eV": {"HSE06": 3.0, "DD-r²SCAN": 3.52, "HISS": 3.56, "r²SCAN": 2.33}, "direct_multiphonon_cross_section_at_300_K_cm²": {"HSE06": 1e-18, "DD-r²SCAN": 8.8e-20, "HISS": 1.8e-19, "r²SCAN": 1.9e-19}, "its_range_among_the_hybrids_in_decades": 1.1, "in_HSE06": {"coupling_eV_per_u½Å": 0.0084, "coupling_taken_at": "P_Si–v_N(+2)", "Sommerfeld_factor_at_300_K": 0.00019, "coefficient_at_300_K_cm³_per_s": 1.2e-11, "cross_section_cm²": {"150 K": 7.8e-20, "450 K": 3.1e-18}, "its_activation_energy_near_300_K_eV": 0.08}}, "agreement_between_methods": {"the_level_lies": {"in the gap's lower half": "HSE06, DD-r²SCAN, HISS and r²SCAN"}, "the_lower_barrier_on_the_curves_is": {"the hole's": "HSE06, DD-r²SCAN, HISS and r²SCAN"}, "the_electron's_capture_is": {"inverted": "HSE06, DD-r²SCAN, HISS and r²SCAN"}, "the_hole's_capture_is": {"inverted": "HSE06, DD-r²SCAN and HISS", "not inverted": "r²SCAN"}, "range_of_λ_among_the_hybrids_as_percent_of_its_mean": 6}, "atoms_in_HSE06": {"orbital_that_takes_the_carrier": "By Löwdin's projections at x = 0.5 and one k-point, which can make like atoms differ, it has 36% on Si1 (mostly p), 21% on P1 (mostly p) and 8% on Si2 (mostly p), and 2% on the half of the atoms that is furthest from the defect.", "bonds_and_near_distances_that_change_most_Å_from_+2_to_+1": ["Si2–N7 1.925 → 3.132", "Si1–Si2 3.940 → 2.855", "Si2–P1 3.861 → 3.103", "Si1–P1 2.790 → 2.964", "Si4–N7 1.844 → 1.732", "Si5–N7 1.838 → 1.735", "N7–Si6 1.838 → 1.739", "Si1–N4 1.698 → 1.750", "Si3–N5 1.778 → 1.726"], "shortest_distances_between_a_vacancy's_neighbours_Å": ["Si–P 2.79 → 2.96 (2.91 in the perfect crystal)", "Si–Si 3.94 → 2.85 (3.05 in the perfect crystal)", "Si–P 3.86 → 3.10 (3.05 in the perfect crystal)"], "columns": "atom | place at x = 0, in Å from the defect's middle | move to x = 1, in Å | moments at x = 0 and 1, in μB | Bader charges likewise", "nearest_atoms": ["P1 | 0.01 -0.49 0.67 | 0.02 0.02 0.16 | 0.00 0.26 | 2.33 2.43", "N1 | -1.34 -1.48 0.77 | 0.01 0.03 0.04 | 0.00 0.04 | -2.30 -2.29", "N2 | 1.35 -1.49 0.80 | 0.01 0.00 0.05 | 0.00 0.07 | -2.29 -2.28", "N3 | -0.03 0.45 2.10 | 0.03 -0.02 0.14 | 0.00 0.04 | -2.26 -2.30", "Si1 | 0.02 -0.54 -2.12 | 0.01 0.21 -0.01 | 0.00 0.18 | 2.83 2.47", "Si2 | -0.22 3.12 -0.68 | 0.03 -0.94 -0.09 | 0.00 0.14 | 3.16 2.61", "N4 | -1.40 -1.47 -2.10 | 0.02 0.10 0.01 | 0.00 0.01 | -2.38 -2.37", "N5 | -0.02 0.50 -3.50 | 0.01 0.03 -0.13 | 0.00 0.04 | -2.37 -2.39", "N6 | -1.05 2.73 -2.11 | -0.01 -0.06 -0.06 | 0.00 0.06 | -2.39 -2.38", "Si3 | 0.02 -0.46 -5.01 | 0.01 0.00 -0.05 | 0.00 0.01 | 3.18 3.19", "Si4 | 1.76 4.66 -0.67 | -0.16 -0.07 0.00 | 0.00 0.00 | 3.17 3.19", "N7 | -0.04 5.04 -0.67 | 0.06 0.26 0.00 | 0.00 0.00 | -2.40 -2.39", "Si5 | -0.85 5.73 0.83 | 0.04 0.03 -0.05 | 0.00 0.00 | 3.18 3.19", "Si6 | -0.85 5.74 -2.17 | 0.04 0.04 0.04 | 0.00 0.00 | 3.18 3.19"]}, "curves_in_HSE06": {"columns": "x | Q in u½Å | the cell's energy in eV above its own minimum, of P_Si–v_N(+2) | of P_Si–v_N(+1). Brackets mark a point that the curve leaves out, as one charge's electrons are changing their state there or before it, and a dash one that wasn't obtained.", "points": ["-0.38 | -2.22 | 2.678 | 3.876", "-0.30 | -1.79 | 1.462 | 2.596", "-0.22 | -1.30 | 0.635 | 1.688", "-0.16 | -0.94 | 0.287 | 1.273", "0.00 | 0.00 | 0.000 | 0.791", "0.12 | 0.74 | 0.099 | 0.704", "0.25 | 1.47 | 0.309 | 0.689", "0.38 | 2.21 | 0.548 | 0.653", "0.50 | 2.94 | 0.774 | 0.550", "0.62 | 3.68 | 0.982 | 0.387", "0.75 | 4.42 | 1.188 | 0.205", "0.88 | 5.15 | 1.422 | 0.059", "1.00 | 5.89 | 1.723 | 0.000", "1.20 | 7.06 | 2.422 | 0.198", "1.34 | 7.87 | 3.116 | 0.630", "1.49 | 8.75 | (4.065) | 1.425", "1.63 | 9.62 | (5.283) | 2.623"]}, "host_crystal": {"primitive_cell_Å": ["0.0000 0.0000 -2.9061", "3.8027 -6.5865 0.0000", "-7.6055 0.0000 0.0000"], "supercell_matrix": [[0, 2, 1], [0, 1, -1], [-4, -1, 0]], "nearest_image_Å": 13.2, "means_over_directions_in_r²SCAN": {"optical_permittivity": 4.02, "static_permittivity": 7.75, "mean_longitudinal_optical_phonon_meV": 130}, "masses_of_one_band_and_valley_in_HSE06": {"electron": {"density_of_states": 0.71, "harmonic_mean": 0.47}, "hole": {"density_of_states": 1.0, "harmonic_mean": 0.96}}}, "notes_on_the_results": {"notes_with_values_in_HSE06_unless_they_name_another_method": ["P_Si–v_N(+1) is never the lowest charge (a negative U), by at least 0.26 eV: +2 and 0 are equal at 1.74 eV from the valence band's edge.", "When the lowest P_Si–v_N(+2) was given an electron, it relaxed to a state 0.13 eV above the lowest P_Si–v_N(+1).", "In HSE06, HISS and r²SCAN the bound on the electron's barrier holds only on this straight line. Two parabolas with the mean relaxation energy would cross at under half that height, so a bent path may be far lower.", "In HSE06, DD-r²SCAN, HISS and r²SCAN an atom moves by over 0.6 Å, so one straight vibration describes the change only roughly."]}, "run_times": ["HSE06 relaxation and search for lower electronic states in our DFT code, 4 runs (167 atoms): 19 to 23 s each on one H100.", "HSE06 in our DFT code: both charges' relaxations, the points of both curves, and the searches for lower electronic states (167 atoms): 150 s on one H100.", "HSE06 relaxation of the perfect supercell, and band edges in the primitive cell, in our DFT code (168 atoms): 27 s on one H200.", "HSE06 electron–phonon couplings with the band edges in our DFT code (167 atoms): 90 s on one H100.", "DD-r²SCAN in our DFT code: both charges' relaxations, the points of both curves, and the searches for lower electronic states (167 atoms): 183 s on one H100.", "DD-r²SCAN relaxation of the perfect supercell, and band edges in the primitive cell, in our DFT code (168 atoms): 17 s on one H200.", "HISS in our DFT code: both charges' relaxations, the points of both curves, and the searches for lower electronic states (167 atoms): 235 s on one H100.", "HISS relaxation of the perfect supercell, and band edges in the primitive cell, in our DFT code (168 atoms): 37 s on one H200.", "r²SCAN in our DFT code: both charges' relaxations, the points of both curves, and the searches for lower electronic states (167 atoms): 541 s on 32 vCPUs (Intel Xeon 6975P-C).", "r²SCAN relaxation of the perfect supercell, and band edges in the primitive cell, in our DFT code (168 atoms): 12 s on 32 vCPUs (AMD EPYC)."]}